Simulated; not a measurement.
{"film": "amorphous InGaZnO₄ (cooled at 270 K/ps)", "defect": "one added H", "method": "Plane-wave PAW DFT in VASP 6.6.1, with the potentials In_d, Ga_d_GW, Zn, O and H, at 450 eV, in a periodic amorphous cell of about 72 metal atoms, made self-consistent at the one k-point (¼, ¼, ¼). Each run begins with a rough one in PBEsol, which in a charged cell gives a BRMIX warning, as it starts from neutral atoms. Every run is a single point at a structure that r²SCAN relaxed in our DFT code, in a cell that a learned potential had quenched. A defect's structure is a minimum from a search about one site. It needn't be the lowest there, nor its charge the stable one. The cell has one defect for about 100 O, and a uniform background cancels any charge. Its O are matched to the perfect film's by the least movement, which also names any vacant site, and a distance from the defect is from the nearest of that site and its H. r²SCAN and LAK are meta-GGAs, and HSE06 is a screened hybrid. A quadrupole coupling, as NMR sees it, is C_Q = eQV_zz/h, where V_zz is the largest principal value in size of the electric field gradient at the nucleus, with the atoms at rest and no spin. η is that tensor's asymmetry, from 0 to 1, and near 1 the sign of C_Q means little. Q is 2.85783 for ²H, −25.58 for ¹⁷O, 772 for ¹¹⁵In, 107 for ⁷¹Ga and 122 for ⁶⁷Zn, in mb (Pyykkö, Mol. Phys. 116, 1328, 2018), the last good to 8%. The cores are frozen, so their polarisation is left out. The atoms described are any H, any hydroxyl's O, the nearest metal to any H on metal and, where electrons are trapped, the nearby metal or pair of metals whose spheres gain most s electrons in r²SCAN. Beside an H, those must also match the metals that hold the electrons in our DFT code. If that leaves no O or no metal, the most changed one is added, which is that within 4 Å whose 1s level the defect moves most, up or down. In, Ga and Zn count as bonded to O within 2.65, 2.35 and 2.5 Å, and to H within 2.45, 2.2 and 2.25, and H to O within 1.3.", "film's_making": "The film is modelled by 8 cubic, periodic and stoichiometric cells of 168 atoms, with no surface and no hydrogen of their own. A learned potential cooled each from a melt, at 270 K/ps from 1,900 to 700 K, at no pressure. r²SCAN relaxed the cells to zero pressure, though a cube keeps a shear stress of about 1 GPa, and aged them: it put a vacancy (neutral, and +2) or a proton at each O, or a hydride beside each metal atom, relaxed, undid that and relaxed again, and kept any form that was over 0.04 eV lower with no O–O or metal–metal bond. A wider search can still find lower ones. A sputtered or ALD film isn't made so, and its structure may differ.", "known_errors": "Against PySCF's r²SCAN with all electrons in 11 small molecules, the gradients at In, Ga and Zn were on average 10 to 12% too small with the usual potentials, and 2 to 4% with semicore ones, which free the next s and p shells. With either they were about 4% too small at O, and 3% too large at H. In four cells of amorphous InGaZnO₄, semicore potentials raised In's by 10%, Ga's by 9% and Zn's by 4%. No value here is corrected for that. In five defects' cells with the usual potentials, a cutoff of 600 eV or four k-points moved an element's in r²SCAN by under 1% on average. No larger cell was tried, and no second code has repeated a film.", "lab_check": "Against seven measured couplings of Zn, Ga and O in crystalline oxides and hydroxides, r²SCAN's median miss was 20%, which misses our bar of 15%, LAK's 20% and HSE06's 18%. r²SCAN's were 20 to 26% too small at three Ga, 43% at the one Zn, and up to 17% too large at three O. With semicore potentials, which we tried afterwards, its median miss was 18%. We found none at In or H, or in a film.", "series": "Quadrupole couplings: added H atoms in amorphous InGaZnO₄ (cooled at 270 K/ps)", "cell": {"name": "cell 7, site 137", "atoms_with_no_defect": "In24 Ga24 Zn24 O96", "side_Å": 12.9, "film's_density_g/cm³": 5.75}, "charge": "−1", "hydrogen_is": "H on metal", "atoms_within_4_Å_of_the_defect_or_described_below,_by_their_numbers_in_this_cell,_xyz_in_Å": "H 168: 0.00 0.00 0.00; Ga 31: -1.22 -1.05 -0.79; Zn 65: 0.20 1.33 1.20; Zn 54: 1.60 -1.13 0.13; O 142: 0.15 -2.30 -0.64; O 137: 1.67 0.13 1.73; O 138: -2.25 -0.67 0.75; O 72: 0.42 2.41 -0.59; O 74: -1.02 0.07 -2.30; Ga 44: 0.05 1.59 -2.21; O 151: -1.65 2.16 1.39; O 117: 2.78 -0.59 -1.30; In 21: -1.82 -1.32 2.65; In 6: -3.27 1.12 0.56; O 155: 0.05 -2.19 2.88; Zn 59: -1.09 3.49 0.10; O 120: -2.74 -1.89 -1.61; O 153: 1.67 1.36 -3.04; O 102: -0.85 0.48 3.67; O 84: 1.06 2.87 2.28; O 107: 2.56 -2.67 1.06; In 18: 1.11 -0.54 3.66; O 141: 3.37 2.07 0.21; Zn 53: 1.74 3.55 0.43", "about_this_form": ["This form came from a search for H on metal, which usually isn't the lowest at this charge: in r²SCAN a hydroxyl beside a metal–metal bond is often lower."], "nuclei": [{"nucleus": "²H of atom 168", "is": "an H on metal", "neighbours_(and_how_many_O_each_metal_has)": "Ga at 1.80 Å (4 O), Zn at 1.80 Å (4 O), Zn at 1.97 Å (4 O); nearest O at 2.39 and 2.40 Å", "C_Q_MHz": {"r²SCAN": 0.046, "LAK": 0.048, "HSE06": 0.048}, "η": {"r²SCAN": 0.57, "LAK": 0.58, "HSE06": 0.59}}, {"nucleus": "¹⁷O of atom 138", "is": "the most changed O within 4 Å", "neighbours_(and_how_many_O_each_metal_has)": "Ga at 1.89 Å (4 O), In at 2.06 Å (5 O), In at 2.07 Å (5 O)", "from_the_defect_Å": 2.47, "in_the_perfect_film": "Ga at 1.86 Å (4 O), In at 2.12 Å (5 O), In at 2.15 Å (5 O), Zn at 2.42 Å (6 O)", "moved_from_there_Å": 0.72, "in_the_perfect_film_in_r²SCAN": {"C_Q_MHz": 3.5, "η": 0.38}, "C_Q_MHz": {"r²SCAN": 6.25, "LAK": 5.85, "HSE06": 6.47}, "η": {"r²SCAN": 0.23, "LAK": 0.23, "HSE06": 0.25}}, {"nucleus": "⁷¹Ga of atom 31", "is": "the nearest metal to an H on metal", "neighbours": "O at 1.86, 1.89, 1.89 and 1.92 Å; H at 1.80 Å; nearest metal Zn at 2.97 Å", "from_the_defect_Å": 1.8, "in_the_perfect_film": "O at 1.81, 1.83, 1.84 and 1.86 Å; nearest metal Zn at 3.06 Å", "moved_from_there_Å": 0.17, "in_the_perfect_film_in_r²SCAN": {"C_Q_MHz": 12.0, "η": 0.59}, "C_Q_MHz": {"r²SCAN": 7.8, "LAK": 7.7, "HSE06": 8.0}, "η": {"r²SCAN": 0.49, "LAK": 0.49, "HSE06": 0.46}}], "other_atoms_within_4_Å": {"columns": "the atom (and its neighbours), its distance from the defect in Å, C_Q in MHz in the perfect film in r²SCAN, the same here in r²SCAN, LAK and HSE06, and η here in r²SCAN", "rows": ["Zn 65 (4 O and 1 H, was 6 O) 1.80 -22.2 20.3 21.0 20.9 0.84", "Zn 54 (4 O and 1 H, was 4 O) 1.97 12.1 7.6 7.5 7.6 0.34", "O 142 (Ga2Zn) 2.39 5.49 4.41 4.04 4.62 0.79", "O 137 (In2Zn2) 2.40 1.91 1.73 1.64 1.86 0.14", "O 72 (GaZn3) 2.51 -3.60 -3.95 -3.73 -4.13 0.42", "O 74 (Ga2Zn) 2.52 4.66 4.19 3.95 4.35 0.45", "Ga 44 (4 O) 2.72 18.1 22.6 22.7 23.5 0.12", "O 151 (InZn3) 3.05 2.77 2.22 2.03 2.36 0.39", "O 117 (GaZn2) 3.12 5.57 5.41 5.02 5.58 0.46", "In 21 (5 O) 3.48 -275 -190 -189 -200 0.58", "In 6 (5 O) 3.50 186 153 152 162 0.56", "O 155 (In3Zn) 3.62 2.11 2.01 1.83 2.21 0.65", "Zn 59 (4 O) 3.66 17.5 18.6 19.0 19.0 0.84", "O 120 (Ga2Zn) 3.70 5.65 5.44 5.09 5.61 0.68", "O 153 (Ga2Zn) 3.73 5.16 5.23 4.89 5.42 0.65", "O 102 (In3Zn, was In3Zn2) 3.80 1.89 2.71 2.52 2.87 0.62", "O 84 (InZn3) 3.82 -3.90 -4.76 -4.55 -4.99 0.54", "O 107 (InGaZn2) 3.85 -1.60 -1.80 -1.75 -1.87 0.57", "In 18 (6 O) 3.87 198 186 185 195 0.43", "O 141 (InGa2Zn) 3.96 -2.14 -2.50 -2.36 -2.58 0.89", "Zn 53 (5 O) 3.98 14.6 17.2 17.7 -17.3 0.95"]}, "run_times": ["r²SCAN ground state, with core levels and field gradients, in VASP, 2 runs (168 to 169 atoms): 680 to 756 s each on 16 vCPUs (AMD EPYC, Intel Xeon).", "LAK ground state, with core levels and field gradients, in VASP (169 atoms): 1,007 s on 16 vCPUs (AMD EPYC).", "HSE06 ground state, with core levels and field gradients, in VASP (169 atoms): 4,215 s on 16 vCPUs (AMD EPYC)."]}